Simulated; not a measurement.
{"step": "CCHCHCO* → CCHCHC* + O*", "covered_by": "O*, 6 in the cell, or 6.0 a nm²", "face": "Rh(111)", "about": "Part of a network of reactions for the thermal atomic layer deposition of Rh on itself. The slab was cut from the crystal at rev-vdW-DF2's lattice (a = 3.811 Å), and is 6.6 Å thick, with its lowest 50% of atoms held. In rev-vdW-DF2's tests of this slab with Cl, CO and an adatom, a finer k-mesh than the energies' moved an energy of adsorption by up to 0.01 eV (0.6%), a wider cell (where the site was the same) by 0.04 eV (2.1%), and more held layers by 0.06 eV (3.0%), where the percentages are of those energies' mean size. The clean slab has no moment in rev-vdW-DF2, but r²SCAN+rVV10 has a magnetic state that is 3 meV an atom lower, which isn't used.", "method": "Plane-wave PAW DFT in our DFT code. rev-vdW-DF2 made the structures and vibrations, from starts that learned potentials proposed, and r²SCAN+rVV10, optB88-vdW and RPBE are single points on those structures. optB88-vdW is close kin to rev-vdW-DF2, so their agreement shows little. RPBE has no dispersion, so it binds large fragments too weakly, to the slab and to each other. A star marks what is adsorbed. Energies are electronic, with no zero-point energy unless they say so. PET-MAD ran with D3 dispersion. The slab is Rh64, with its lowest 32 atoms held, in a cell of 1.01 nm² by 25 Å, with a dipole correction. Its k-mesh is 2×2 shifted for structures and 3×3 shifted for energies, which are extrapolated from a Gaussian smearing of 0.2 eV. Each energy had a search for lower electronic states. rev-vdW-DF2's also tested for a magnet, and the other methods have spin only where it found one. In a bond or a structure the slab's atoms are marked (s) and the layer's (l), and z is from the slab's highest atom under the layer alone. Atoms count as bonded within 1.22 times the sum of their covalent radii plus 0.1 Å, and hollows of different stacking aren't told apart. Wavenumbers are with the slab held still, so by the reduced mass the stretch of a bond to one of its atoms is too low, by up to about half where that atom is much the lighter. The layer is held still too, so the stretch of a heavy atom's bond to one of its light atoms can be several times too low. The layer's copies are spectators, and whatever the equation names is added to them. Every structure has that same count, which stay whole on the slab but are arranged anew, and its energy is taken against the layer alone, as its own search arranged it, which needn't be the lowest way. What is added can squeeze the spectators into the rest of a small cell, which can cost more than on a wide face at this coverage. Only a metal atom that is added, bare or in a complex, may bond to spectators, and not if one of its ligands is their like. Any other bond to one counts as another species, and so as another step. Whether such a layer would form, or last at a process's temperature, isn't tested here. Each reactant and product is at its lowest found, in a cell of its own with the whole layer.", "the_layer_alone_in_rev-vdW-DF2": {"copies_by_their_bonds": {"O to 3 Rh": 6}}, "search": "The learned potential PET-MAD began 18 scans and 40 guesses with the bonds half made, tried tops in 64 further arrangements of the spectators, and refined the lowest. DFT tried 3 of its lowest paths, and a lower one may exist. Moves between sites, of the spectators too, are taken to be faster than the step.", "known_errors": ["Against 15 barriers of small molecules on Ru, Rh, Ir and NiAl, derived from measurements (three are those of functionals that match molecular beams, one of them RPBE), the mean absolute error was 0.41 eV (46% of the mean size) in rev-vdW-DF2, 0.50 (55%) in r²SCAN+rVV10, 0.35 (39%) in optB88-vdW and 0.16 (18%) in RPBE. On average rev-vdW-DF2 put the 7 from the gas 0.56 eV (77%) too low, the 5 splittings on the surface 0.29 eV (31%) too low and the 3 recombinations 0.28 eV (22%) too high. In rev-vdW-DF2, 29 differences between them of over 0.2 eV (0.87 on average) were 58% off, and 86% had the right sign. So rev-vdW-DF2 missed our pass mark (0.2 eV and 25%, with differences under 50% off and 85% right in sign). RPBE met it. Trends between faces are barely tested. No measured case had a halogen, a precursor or a large ligand, or was on Mo or a silicide.", "That check is of clean faces. Among spectators only two values were checked, water's binding among O on Ru and CO's barrier to burning among O on Rh (with 0.44 of a layer, against the measured 0.5), and the mean absolute error was 0.18 eV (20% of the mean size) in rev-vdW-DF2, 0.33 (37%) in r²SCAN+rVV10, 0.18 (21%) in optB88-vdW and 0.27 (30%) in RPBE. These are too few for a pass.", "A lower arrangement may exist. A fragment that is no step's reactant has seldom had such a start.", "Of 161 random states and tops on covered faces, a search twice as long from another seed found one lower by over 0.1 eV for 29 (18%), by 1.12 eV at most, and only a higher one for 25. It found one for 1 of the 2 that had none.", "In 14 random cases with no spin in the narrower cells, VASP's r²SCAN+rVV10 gave the saddles' heights over their two ends within 0.008 eV of this program's on average (1.0% of their mean size), and 0.04 eV at worst."], "outcome": "The top is a saddle that was converged on DFT's forces, with a negative curvature along its mode. DFT relaxations from its two sides gave the structures before and after it. Those could stop at 0.05 eV/Å, so either may be a shelf and no true minimum.", "top_above_the_reactants_eV": {"covered": {"rev-vdW-DF2": 2.09, "r²SCAN+rVV10": 1.96, "optB88-vdW": 2.25, "RPBE": 2.6, "range": "0.64 eV, 29% of their mean size (0.29 eV without RPBE)"}, "clean": {"rev-vdW-DF2": 1.73, "r²SCAN+rVV10": 1.87, "optB88-vdW": 1.67, "RPBE": 1.71}}, "top_above_the_products_eV": {"covered": {"rev-vdW-DF2": 1.6, "r²SCAN+rVV10": 1.75, "optB88-vdW": 1.59, "RPBE": 1.57, "range": "0.18 eV, 11% of their mean size (0.16 eV without RPBE)"}, "clean": {"rev-vdW-DF2": 1.73, "r²SCAN+rVV10": 1.94, "optB88-vdW": 1.65, "RPBE": 1.61}}, "reaction_energy_eV": {"covered": {"rev-vdW-DF2": 0.49, "r²SCAN+rVV10": 0.21, "optB88-vdW": 0.67, "RPBE": 1.04, "range": "0.83 eV, 138% of their mean size (0.46 eV without RPBE)", "signs": "agree"}, "clean": {"rev-vdW-DF2": 0.0, "r²SCAN+rVV10": -0.07, "optB88-vdW": 0.02, "RPBE": 0.1}}, "rise_of_the_top_from_the_clean_face_eV": {"rev-vdW-DF2": 1.3, "r²SCAN+rVV10": 1.18, "optB88-vdW": 1.42, "RPBE": 1.6, "range": "0.42 eV, 31% of their mean size (0.24 eV without RPBE)", "signs": "agree"}, "rates": {"about": "By transition-state theory, at kT/h over the highest in free energy of the top and the two sides, with no tunnelling, diffusion or count of equivalent paths. Where two fragments meet, a constant is per site, and is to be multiplied by both coverages. The adsorbate's atoms vibrate harmonically on a rigid slab, with imaginary modes and those under 50 cm⁻¹ raised to that, which understates the entropy of what is loosely bound. They leave out the layer's own vibrations and the entropy of its arrangements.", "°C": [200, 300, 400], "forward": {"rev-vdW-DF2_zero_point_change_to_the_top_eV": -0.08, "rev-vdW-DF2_prefactor_over_the_top_at_300_°C_per_s": "2.7e+12", "log10_rate_constant_per_s": {"rev-vdW-DF2": [-9.0, -5.2, -2.5], "r²SCAN+rVV10": [-7.7, -4.1, -1.6], "optB88-vdW": [-10.7, -6.7, -3.8], "RPBE": [-14.5, -9.7, -6.4], "range": [6.8, 5.6, 4.8], "range_without_RPBE": [3.0, 2.6, 2.2]}}, "backward": {"rev-vdW-DF2_zero_point_change_to_the_top_eV": -0.04, "rev-vdW-DF2_prefactor_over_the_top_at_300_°C_per_s": "9.9e+12", "log10_rate_constant_per_s": {"rev-vdW-DF2": [-3.7, -0.8, 1.3], "r²SCAN+rVV10": [-5.4, -2.1, 0.2], "optB88-vdW": [-3.6, -0.6, 1.4], "RPBE": [-3.4, -0.5, 1.6], "range": [2.0, 1.6, 1.4], "range_without_RPBE": [1.8, 1.5, 1.2]}}}, "in_rev-vdW-DF2": {"apart": {"CCHCHCO*": "C to 3 Rh; C to 1 Rh; O to 1 Rh", "CCHCHC*": "C to 3 Rh (×2); C to 1 Rh (×2)", "O*": "O to 3 Rh"}, "along_the_path": {"before": {"eV_against_the_top_on_the_structures_mesh": -2.08, "parting_C6–O7_Å": 1.27, "bonded": "C to 3 Rh (×2); C to 1 Rh (×2); O to 1 Rh"}, "top": {"eV_against_the_top_on_the_structures_mesh": 0.0, "parting_C6–O7_Å": 1.91, "bonded": "C to 3 Rh (×2); C to 1 Rh (×2); O to 2 Rh"}, "after": {"eV_against_the_top_on_the_structures_mesh": -1.09, "parting_C6–O7_Å": 2.85, "bonded": "C to 3 Rh (×2); C to 1 Rh (×2); O to 3 Rh"}}, "at_the_top": {"bonds_to_the_slab_Å": {"C1–Rh(s)": [1.96, 1.98, 2.03], "C2–Rh(s)": [2.31], "C4–Rh(s)": [2.29], "C6–Rh(s)": [2.0, 2.04, 2.08], "O7–Rh(s)": [2.01, 2.04]}, "own_bonds_Å": {"C1–C2": 1.42, "C2–H3": 1.09, "C2–C4": 1.46, "C4–H5": 1.09, "C4–C6": 1.42}, "bader_charge_e": -0.97, "bader_charges_e": {"C1": -0.31, "C2": -0.04, "H3": 0.1, "C4": -0.01, "H5": 0.11, "C6": -0.17, "O7": -0.66}, "work_function_eV": {"the_layer_alone": 6.18, "with_it": 5.69}, "wavenumbers_cm-1": "423i 198 234 321 338 373 406 490 510 519 543 730 760 839 983 1113 1162 1254 1340 3070 3088", "to_the_nearest_spectators_Å": ["O7–O(l) 2.93", "C1–O(l) 3.23", "C2–O(l) 3.95"], "structure_Å": "C1 0.00 0.00 1.12; C2 -0.57 -0.96 2.00; H3 -1.33 -0.73 2.75; C4 0.12 -2.25 1.99; H5 -0.10 -3.03 2.73; C6 1.25 -2.31 1.13; O7 2.07 -3.98 1.51; Rh(s) 1.39 -0.64 -0.12; Rh(s) -0.07 1.62 0.02; Rh(s) -1.41 -0.72 -0.14; Rh(s) -0.12 -2.99 -0.16; Rh(s) 2.72 -2.99 -0.11; Rh(s) 1.39 -5.22 0.04; O(l) 0.01 -6.03 1.17; O(l) -0.20 3.22 1.20; O(l) -3.93 0.95 1.18"}}, "run_times": ["a search for a fragment's layers with the learned potential PET-MAD (84 atoms): 712 s on 16 vCPUs (AMD EPYC).", "anneals by molecular dynamics, and relaxations with a learned potential, and not DFT (70 atoms): 103 s on one shared H100.", "relaxations with a learned potential, and not DFT (70 atoms): 1 s on one shared H100.", "rev-vdW-DF2 relaxation of a slab in our DFT code, 5 runs (70 atoms): 34 to 72 s each on 16 vCPUs (AMD EPYC).", "rev-vdW-DF2 single point on a slab in our DFT code, with a search for lower electronic states, 4 runs (70 to 77 atoms): 23 to 391 s each on 16 vCPUs (AMD EPYC).", "a search for a fragment's poses with the learned potential PET-MAD (71 atoms): 249 s on 16 vCPUs (AMD EPYC).", "a search for a step's saddles with the learned potential PET-MAD, 2 runs (71 to 77 atoms): 325 to 549 s each on 16 vCPUs (AMD EPYC).", "a search for a fragment's poses among spectators with the learned potential PET-MAD (77 atoms): 385 s on 16 vCPUs (AMD EPYC).", "rev-vdW-DF2 search for a saddle and its ends in our DFT code, with the learned potential PET-MAD choosing the steps (77 atoms): 2,657 s on 16 vCPUs (Intel Xeon).", "r²SCAN+rVV10 single point on a slab in our DFT code, with a search for lower electronic states, 2 runs (70 to 77 atoms): 111 to 392 s each on 16 vCPUs (AMD EPYC, Intel Xeon).", "optB88-vdW single point on a slab in our DFT code, with a search for lower electronic states, 2 runs (70 to 77 atoms): 43 to 74 s each on 16 vCPUs (AMD EPYC).", "RPBE single point on a slab in our DFT code, with a search for lower electronic states, 2 runs (70 to 77 atoms): 33 to 66 s each on 16 vCPUs (AMD EPYC).", "rev-vdW-DF2 force constants of an adsorbate by finite differences in our DFT code, 2 runs (77 atoms): 255 to 344 s each on 16 vCPUs (AMD EPYC)."]}